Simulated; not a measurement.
{"formula": "Bi2ScIrO8", "space_group": "Cmmm", "property": "magnetic ground state among collinear orders", "method": {"name": "r²SCAN", "program": "The DFT code, and the DFT code for spin–orbit coupling, in r²SCAN's locally collinear form", "known_error": "On oxides and halides that come out as metals without a U in our tests, it told rightly whether a magnet has a net moment or is an antiferromagnet in 25 of 44, and gave moments to 32 of 38 that have no magnetic order. Its competing phases and elements may have used any of our builds. Put on one zero, their energies agreed within 0.13 meV per atom in nine of ten, but about one magnetic run in fifty ended in another state."}, "notes": ["The moments are spins alone, and a site's is that within a sphere whose radius is about 0.4 of its atom's shortest bond. That holds only a third to three quarters of a 4d or 5d ion's spin.", "A label such as O2 counts that element's sites, in the structure's order.", "The values with spin–orbit coupling rest on a further run, with no atom moved and the spins started along c. All the others leave it out.", "Without a U, r²SCAN can turn an insulating oxide or halide with moments into a metal.", "The magnetic orders were compared without spin–orbit coupling, which is strong on Ir, and can change which is lowest.", "r²SCAN can give a metal moments that are too large, or that the real one lacks, and can choose the wrong order."], "caution": "Some of these results are doubtful; see the notes after them.", "structure": {"cell": {"a": 6.87, "b": 6.868, "c": 6.698}, "sites": [["Bi", "4k", 0, 0, 0.2505], ["Sc", "2b", 0.5, 0, 0], ["Ir", "2c", 0.5, 0, 0.5], ["O", "4g", 0.1959, 0, 0], ["O", "4h", 0.222, 0, 0.5], ["O", "8n", 0, 0.3198, 0.2624]], "relaxed_in": "r²SCAN", "starting_structure": "a calculated one from the Alexandria database"}, "values": {"magnetic_order": "ferromagnetic", "kind_of_order_is_decided_in_this_method": false, "net_moment_μB_per_formula_unit": 1.4, "magnetisation_T": 0.1, "site_moments_μB": {"Ir": 0.56, "O2": 0.12, "O3": 0.06}, "spin_polarisation_at_fermi_level_percent": -4, "with_spin_orbit": {"sizes_of_spin_moments_μB": {"Ir": 0.47}, "net_spin_moment_μB_per_formula_unit": 1.04}, "without_it_on_the_same_k_points": {"sizes_of_spin_moments_μB": {"Ir": 0.55}, "net_spin_moment_μB_per_formula_unit": 1.33}, "list_of_orders": [{"order": "spins opposed in half of the Ir–Ir pairs at 4.86 Å and all at 6.70 Å", "energy_meV_per_magnetic_atom": -4.2}, {"order": "spins opposed in none of the Ir–Ir pairs at 4.86 Å and all at 6.70 Å", "energy_meV_per_magnetic_atom": -2.4}, {"order": "spins opposed in all of the Ir–Ir pairs at 4.86 Å and all at 6.70 Å", "energy_meV_per_magnetic_atom": -0.6}, {"order": "parallel spins", "energy_meV_per_magnetic_atom": 0}]}, "ground_state": {"method": "r²SCAN", "program": "The DFT code, and the DFT code for spin–orbit coupling, in r²SCAN's locally collinear form", "energy_above_hull_meV_per_atom": 102}, "notes_on_the_results": {"notes": ["By their coarse meshes of k-points, the list's energies can be several meV off.", "The polarisation is averaged over about 0.1 eV, and is negative since it favours the minority spin.", "The magnetic order is undecided, since the lowest states are too close to rank with confidence. One of them has opposed spins and no net moment, and the values are for another.", "This is the lowest state found from seven collinear starts. The list's distances and energies, per Ir, are from rougher runs with fewer k-points, on the structure relaxed from parallel spins. With the two compared states relaxed and with the full k-points, the best other state lies 3.0 meV per Ir higher. The list leaves out further states, from +3.4 up.", "The run with the coupling was started afresh, and also from larger moments. The starts ended within 0.1 meV per atom of each other, and the first is given.", "With spin–orbit coupling, Ir's spin density can point many ways within each atom, and r²SCAN has no unique form for that. The run with it takes the locally collinear form, which follows the spin's direction at each point. The gap and Ir's spin can depend strongly on that choice, and on the code. The projected form, which is the DFT code's default and takes only the spin along one axis, tends to give narrower gaps, and the multicollinear form wider ones. None is known to be the most accurate.", "The integral of the spin density's size, whatever its direction, is 1.18 μB per formula unit with the coupling and 1.41 without it."]}}